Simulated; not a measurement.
{"formula": "Ti4InGeC2", "space_group": "P-6m2", "property": "orbital make-up of the electronic states", "method": {"name": "r²SCAN, with Löwdin's projections of the states", "program": "our DFT code", "known_error": "In our tests on 61 crystals, our DFT code and VASP agreed within 0.05 eV on a centre and 1 point on a share nine times in ten, but another choice of orbitals often changes a share by 10 to 60% of itself, and typically moves a centre by 0.1 eV, or by 0.3 for an early metal's d and 0.7 for a metal's p."}, "notes": ["Our DFT code projects the states on free atoms' orbitals, made orthogonal by Löwdin's method, and our own script averages over energy, so counts and shares are approximate.", "A shell's centre is the mean energy of the middle 80% of its filled states, over all its element's atoms, and its marks are the means around their 10% and 90% points. Its count includes its share of the bonds, so a formally empty shell has one too.", "Energies are from the Fermi level, and states are counted down to −17 eV. A shell may have gaps between its marks, so its centre is a mean and needn't be a level. Weight in a distant band can pull a mark far out, and the centre too.", "Densities of states are of both spins, and are converged to about 5%, except beside narrow peaks and in dips. Those at the Fermi level are averaged over about 0.1 eV, so beside a steep edge they take in its tail.", "The rest of the states lies in shells that aren't named, such as most elements' outer s, or in no orbital, as between the atoms. Most metals' empty p shells aren't projected on, so their neighbours' counts and shares take in part of that weight.", "These states are calculated without spin–orbit coupling, which would split In 5p."], "structure": {"cell": {"a": 3.11, "c": 13.516}, "sites": [["Ti", "2g", 0, 0, 0.3461], ["Ti", "2h", "1/3", "2/3", 0.1791], ["In", "1a", 0, 0, 0], ["Ge", "1d", "1/3", "2/3", 0.5], ["C", "2i", "2/3", "1/3", 0.2611]], "relaxed_in": "r²SCAN", "starting_structure": "a calculated one from the Open Quantum Materials Database"}, "values": {"filled_shells": {"Ti 3d": {"electrons_per_atom": 2.8, "centre_eV": -2.5, "lower_mark_eV": null, "upper_mark_eV": -0.5}, "In 5s": {"electrons_per_atom": 1.2, "centre_eV": -5.57, "lower_mark_eV": -8.7, "upper_mark_eV": -2.0}, "In 5p": {"electrons_per_atom": 2.3, "centre_eV": -2.97, "lower_mark_eV": null, "upper_mark_eV": -1.0}, "Ge 4s": {"electrons_per_atom": 1.5, "centre_eV": -8.74, "lower_mark_eV": -10.9, "upper_mark_eV": -4.8}, "Ge 4p": {"electrons_per_atom": 2.9, "centre_eV": -3.17, "lower_mark_eV": null, "upper_mark_eV": -1.5}, "C 2p": {"electrons_per_atom": 3.4, "centre_eV": -3.64, "lower_mark_eV": -5.0, "upper_mark_eV": -2.6}}, "states_at_the_fermi_level_per_eV_per_atom": 0.38, "mean_states_per_eV_per_atom_in_ranges_from_the_fermi_level": {"−1.5 to 0 eV": 0.46, "−0.3 to 0 eV": 0.32, "0 to 0.3 eV": 0.43, "0 to 1.5 eV": 0.6}, "shares_at_the_fermi_level_percent": {"Ti 3d": 81, "Ge 4p": 7, "In 5p": 5, "C 2p": 2, "In 5s": 1, "Ge 4s": 1, "the rest": 4}, "states_at_the_fermi_level_per_eV_per_atom_of_its_element": {"Ti 3d": 0.61, "In 5s": 0.022, "In 5p": 0.14, "Ge 4s": 0.021, "Ge 4p": 0.22, "C 2p": 0.035}}, "ground_state": {"method": "r²SCAN", "program": "our DFT code", "energy_above_hull_meV_per_atom": 9, "magnetic_order": "none"}, "notes_on_the_results": {"notes": ["Part of Ti 3d lies far down, among the s bands, which pull its lower mark down to −6.8 eV, so that isn't given as a value.", "Part of In 5p lies far down, among the s bands, which pull its lower mark down to −7.3 eV, so that isn't given as a value.", "Part of Ge 4p lies far down, among the s bands, which pull its lower mark down to −7.2 eV, so that isn't given as a value.", "Within 1.5 eV of the Fermi level the density of states, per eV and atom and averaged over about 0.1 eV, is highest (0.86) at the upper end of that range. Within 1.5 eV of the Fermi level it is lowest (0.31) at −0.15 eV."]}, "run_times": {"this_property": ["Our DFT code, r²SCAN single point with density of states (8 atoms, 507 k-points, 2,880-point k-mesh for the density of states): 42 s on 4 vCPUs (AMD EPYC)."]}}